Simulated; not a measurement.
{"formula": "TaPt2", "space_group": "I4/mmm", "property": "relaxed structure and formation energy", "method": {"name": "r²SCAN", "program": "our DFT code", "known_error": "On alloys and other crystals with few anions or none in our tests, it missed measured formation enthalpies by 0.05 eV per atom and volumes by 1.5% on average. Its competing phases and elements may have used any of our builds. Put on one zero, their energies agreed within 0.13 meV per atom in nine of ten, but about one magnetic run in fifty ended in another state."}, "notes": ["A learned potential took the relaxation's first steps, and DFT finished it. No distortion of lower symmetry was looked for, except any that an order of spins or orbitals brings, so the crystal may be unstable against one.", "The values with spin–orbit coupling rest on a further run, with no atom moved. All the others leave it out. In our tests on six compounds, our DFT code and VASP differed by 0.01 eV per atom on average in the coupling's effect on the formation energy.", "The hull is built from a list of measured and predicted phases of these elements, in the same method. Most of those were relaxed by a learned potential and then loosely by DFT, which in a few left the potential's cell as it was.", "In our tests the cohesive energies of 22 transition metals missed by 0.4 eV per atom on average, and a compound carries its elements' errors in proportion.", "The states at the Fermi level are averaged over about 0.1 eV.", "The formation energy is relative to bcc Ta and fcc Pt."], "values": {"formation_energy_eV_per_atom": -0.813, "energy_above_hull_meV_per_atom": 0, "cohesive_energy_eV_per_atom": 7.25, "band_gap_eV": 0.0, "states_at_fermi_level_per_eV_per_atom": 0.38, "unenhanced_sommerfeld_coefficient_mJ_per_K2_per_mol_of_atoms": 0.89, "density_g_per_cm3": 19.57, "volume_Å3_per_atom": 16.15, "magnetic_order": "none", "formation_energy_with_spin_orbit_eV_per_atom": -0.793, "band_gap_with_spin_orbit_eV": 0.0, "states_at_fermi_level_with_spin_orbit_per_eV_per_atom": 0.4, "dimensions_of_bonding": 3, "is_polar": false, "nearest_neighbours_Å": {"Pt–Pt": 2.73, "Ta–Pt": 2.76}, "neighbours": {"Ta": "10 Pt (8 at 2.76 and 2 at 2.86 Å) and 4 Ta at 3.39 Å", "Pt": "5 Pt (1 at 2.73 and 4 at 2.82 Å) and 5 Ta (4 at 2.76 and 1 at 2.86 Å)"}, "lowest_mixture_of_other_formulas": [{"formula": "TaPt3", "space_group": "P2_1/m", "share_of_atoms": 0.533, "formation_energy_eV_per_atom": -0.769, "structure_is_from": "the Materials Project"}, {"formula": "Ta3Pt4", "space_group": "I4/mmm", "share_of_atoms": 0.467, "formation_energy_eV_per_atom": -0.734, "structure_is_from": "Alexandria"}], "energy_above_that_mixture_meV_per_atom": -61}, "measured": ["Measured at an unlisted temperature, in space group Cmcm: a = 8.403 Å, b = 4.785 Å and c = 4.744 Å (Transactions of the Metallurgical Society of AIME 233, 855, 1965; COD 1523693). The relaxed volume is 1.6% larger. The relaxed crystal is more symmetric than the measured one: its cell's shape differs by strains of up to 0.5%, and its atoms are displaced by up to 0.15 Å. The measured crystal has twice as many atoms in its primitive cell.", "Measured on TaPt2 (Cmcm): volume 15.90 Å³/atom (diffraction)."], "structure": {"cell": {"a": 3.388, "c": 8.442}, "sites": [["Ta", "2a", 0, 0, 0], ["Pt", "4e", 0, 0, 0.3382]], "relaxed_in": "r²SCAN", "before_relaxation": {"source": "a calculated one from the Alexandria database", "space_group": "I4/mmm", "cell": {"a": 3.41, "c": 8.507}, "sites": [["Ta", "2a", 0, 0, 0], ["Pt", "4e", 0, 0, 0.3383]]}}, "notes_on_the_results": {"notes": ["Another structure of this formula, a measured one (COD 1523693) in space group Cmcm, lies 3 meV per atom below the crystal, which counts as a tie, and has nearly the same volume.", "No lower state came from starting with parallel spins."]}, "run_times": {"relaxation_and_ground_state": ["The learned potential PET-MAD, first guess at the structure, which DFT may not use (3 atoms): 14 s on 4 vCPUs (AMD EPYC).", "Our DFT code, r²SCAN single point, 4 runs (3 atoms): from 6 s to 9 s (both of those: 864 k-points, spin-polarised, light settings) on 4 vCPUs (Intel Xeon), summing to 31 s.", "Our DFT code, r²SCAN relaxation (3 atoms, 864 k-points, 5 steps): 10 s on 4 vCPUs (Intel Xeon).", "Our DFT code, r²SCAN relaxation (3 atoms, 4,608 k-points, 5 steps): 26 s on 16 vCPUs (Intel Xeon).", "Our DFT code, r²SCAN single point with band energies (3 atoms, 864 k-points, bands at 387 k-points): 13 s on 4 vCPUs (Intel Xeon).", "Our DFT code, r²SCAN single point with density of states (3 atoms, 3,087 k-points): 14 s on 4 vCPUs (Intel Xeon).", "Our DFT code, r²SCAN+SOC single point with density of states (3 atoms, 3,087 k-points): 20 s on 16 vCPUs (Intel Xeon).", "Together these used 18 vCPU-minutes."]}}